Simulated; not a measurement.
{"fragment": "SiH3SiH2SiH2", "formula": "Si3H7", "covered_by": "tmm*, 2 in the cell, or 2.1 a nm²", "abbreviations": {"tmm": "trimethylenemethane, C4H6"}, "face": "CsCl-type RuSi(110)", "about": "Part of a network of reactions for the thermal atomic layer deposition of RuSi on itself. The slab was cut from the crystal at rev-vdW-DF2's lattice (a = 2.931 Å), and is 6.3 Å thick, with its lowest 50% of atoms held and Ru and Si outermost. In rev-vdW-DF2 it had the lowest surface energy of 8 endings of 5 low-index faces that aren't polar, each in its smallest cell, at chemical potentials midway between those of the film's equilibria with its two neighbouring solids. In rev-vdW-DF2's tests of this slab with Cl, CO and an adatom, a finer k-mesh than the energies' moved an energy of adsorption by up to 0.03 eV (1.5%), a wider cell (where the site was the same) by 0.02 eV (1.1%), and more held layers by 0.04 eV (2.2%), where the percentages are of those energies' mean size. The film is taken to be this form of the crystal, though it may grow in another, or be amorphous.", "method": "Plane-wave PAW DFT in our DFT code. rev-vdW-DF2 made the structures and vibrations, from starts that learned potentials proposed, and r²SCAN+rVV10, optB88-vdW and RPBE are single points on those structures. optB88-vdW is close kin to rev-vdW-DF2, so their agreement shows little. RPBE has no dispersion, so it binds large fragments too weakly, to the slab and to each other. A star marks what is adsorbed. Energies are electronic, with no zero-point energy unless they say so. PET-MAD ran with D3 dispersion. The slab is Ru32Si32, with its lowest 32 atoms held, in a cell of 0.97 nm² by 22.5 Å, with a dipole correction. Its k-mesh is 2×2 shifted for structures and 3×3 for energies, which are extrapolated from a Gaussian smearing of 0.2 eV. Each energy had a search for lower electronic states. rev-vdW-DF2's also tested for a magnet, and the other methods have spin only where it found one. In a bond or a structure the slab's atoms are marked (s) and the layer's (l), and z is from the slab's highest atom under the layer alone. Atoms count as bonded within 1.22 times the sum of their covalent radii plus 0.1 Å, and hollows of different stacking aren't told apart. Wavenumbers are with the slab held still, so by the reduced mass the stretch of a bond to one of its atoms is too low, by up to about half where that atom is much the lighter. The layer is held still too, so the stretch of a heavy atom's bond to one of its light atoms can be several times too low. The layer's copies are spectators, and whatever the equation names is added to them. Every structure has that same count, which stay whole on the slab but are arranged anew, and its energy is taken against the layer alone, as its own search arranged it, which needn't be the lowest way. What is added can squeeze the spectators into the rest of a small cell, which can cost more than on a wide face at this coverage. Only a metal atom that is added, bare or in a complex, may bond to spectators, and not if one of its ligands is their like. Any other bond to one counts as another species, and so as another step. Whether such a layer would form, or last at a process's temperature, isn't tested here.", "the_layer_alone_in_rev-vdW-DF2": {"copies_by_their_bonds": {"C to 1 Ru (×2); C to 1 Si": 2}}, "known_errors": ["Against 9 binding energies of H, O and small molecules on Ru, Rh and Ir, derived from measurements, the mean absolute error was 0.33 eV (29% of the mean size) in rev-vdW-DF2, 0.49 (43%) in r²SCAN+rVV10, 0.33 (29%) in optB88-vdW and 0.29 (25%) in RPBE. In rev-vdW-DF2, all of them were too strong. RPBE's error is mostly that of NH₃ and two alkanes, which it binds too weakly or not at all. In rev-vdW-DF2, 7 differences between them of over 0.2 eV (0.61 on average) were 25% off, and 100% had the right sign. So rev-vdW-DF2 missed our pass mark (0.2 eV and 25%, with differences under 50% off and 85% right in sign). Trends between faces are barely tested. No measured case had a halogen, a precursor or a large ligand, or was on Mo or a compound.", "That check is of clean faces. Among spectators only two values were checked, water's binding among O on Ru and CO's barrier to burning among O on Rh (with 0.44 of a layer, against the measured 0.5), and the mean absolute error was 0.18 eV (20% of the mean size) in rev-vdW-DF2, 0.33 (37%) in r²SCAN+rVV10, 0.18 (21%) in optB88-vdW and 0.27 (30%) in RPBE. These are too few for a pass.", "A lower arrangement may exist. A fragment that is no step's reactant has seldom had such a start.", "Of 161 random states and tops on covered faces, a search twice as long from another seed found one lower by over 0.1 eV for 29 (18%), by 1.12 eV at most, and only a higher one for 25. It found one for 1 of the 2 that had none.", "In 14 random cases with no spin in the narrower cells, VASP's r²SCAN+rVV10 gave the saddles' heights over their two ends within 0.008 eV of this program's on average (1.0% of their mean size), and 0.04 eV at worst."], "search": "The learned potential PET-MAD relaxed 72 starts, and then 32 changes to the lowest. Some were set aside, as it broke up (16 starts); it bonded to a spectator (8 starts). Another learned potential relaxed the lowest again. DFT relaxed 2 of the proposed structures.", "reaction": "3 SiH4(g) → SiH3SiH2SiH2* + 2.5 H2(g)", "its_energy_eV": {"covered": {"rev-vdW-DF2": -3.35, "r²SCAN+rVV10": -3.56, "optB88-vdW": -3.1, "RPBE": -1.46, "range": "2.10 eV, 73% of their mean size (0.46 eV without RPBE)", "signs": "agree"}, "clean": {"rev-vdW-DF2": -3.32, "r²SCAN+rVV10": -3.55, "optB88-vdW": -2.93, "RPBE": -1.91}}, "rise_from_the_clean_face_eV": {"rev-vdW-DF2": -0.02, "r²SCAN+rVV10": 0.0, "optB88-vdW": -0.16, "RPBE": 0.45, "range": "0.61 eV, 387% of their mean size (0.16 eV without RPBE)", "signs": "differ, but only by RPBE's"}, "in_rev-vdW-DF2": {"bonded": "Si to 2 Ru (×3); H to 1 Ru", "bonded_on_the_clean_face": "Si to 2 Ru (×3); H to 1 Ru", "bonds_to_the_slab_Å": {"Si1–Ru(s)": [2.42, 2.44], "Si4–Ru(s)": [2.39, 2.48], "Si7–Ru(s)": [2.36, 2.6], "H9–Ru(s)": [1.72]}, "own_bonds_Å": {"Si1–H2": 1.51, "Si1–H3": 1.51, "Si1–Si4": 2.89, "Si4–H5": 1.5, "Si4–H6": 1.5, "Si4–Si7": 2.86, "Si7–H8": 1.5, "Si7–H9": 1.69, "Si7–H10": 1.5}, "bader_charge_e": 0.58, "bader_charges_e": {"Si1": 1.51, "Si4": 1.55, "Si7": 1.87}, "work_function_eV": {"the_layer_alone": 4.26, "with_it": 4.44}, "wavenumbers_cm-1": "113 119 158 187 228 258 318 327 335 492 498 530 533 574 578 637 642 677 717 943 960 983 1215 1593 2050 2057 2078 2085 2090 2100", "to_the_nearest_spectators_Å": ["H5–H(l) 2.07", "Si7–H(l) 2.97"], "structure_Å": "Si1 0.00 0.00 1.64; H2 0.96 -0.66 2.60; H3 -0.95 0.69 2.59; Si4 -1.66 -2.36 1.71; H5 -2.62 -1.71 2.66; H6 -0.73 -3.07 2.66; Si7 -3.30 -4.70 1.75; H8 -2.36 -5.43 2.67; H9 -4.26 -6.05 1.44; H10 -4.29 -4.06 2.68; Ru(s) -0.87 -1.26 -0.26; Ru(s) 0.78 1.10 -0.37; Ru(s) -2.56 -3.63 -0.22; Ru(s) -4.24 -6.03 -0.28; H(l) -4.62 -1.75 2.13; H(l) -6.06 -5.33 2.66"}, "notes_on_the_results": {"doubts": ["SiH3SiH2SiH2*, with the layer, moves an atom of the slab by about 0.77 Å, so it doesn't simply lie on the face as that was cut."]}, "run_times": ["a search for a fragment's layers with the learned potential PET-MAD (124 atoms): 1,858 s on 16 vCPUs (AMD EPYC).", "anneals by molecular dynamics, and relaxations with a learned potential, and not DFT (84 atoms): 142 s on one shared H100.", "relaxations with a learned potential, and not DFT, 2 runs (84 to 94 atoms): 1 s each on one shared H100.", "rev-vdW-DF2 relaxation of a slab in our DFT code, 7 runs (84 to 94 atoms): 42 to 119 s each on 16 vCPUs (AMD EPYC, Intel Xeon).", "rev-vdW-DF2 single point on a slab in our DFT code, with a search for lower electronic states, 4 runs (84 to 94 atoms): 29 to 270 s each on 16 vCPUs (AMD EPYC, Intel Xeon).", "a search for a fragment's poses with the learned potential PET-MAD (74 atoms): 651 s on 16 vCPUs (AMD EPYC).", "a search for a fragment's poses among spectators with the learned potential PET-MAD (94 atoms): 519 s on 16 vCPUs (Intel Xeon).", "r²SCAN+rVV10 single point on a slab in our DFT code, with a search for lower electronic states, 2 runs (84 to 94 atoms): 74 to 151 s each on 16 vCPUs (AMD EPYC, Intel Xeon).", "optB88-vdW single point on a slab in our DFT code, with a search for lower electronic states, 2 runs (84 to 94 atoms): 29 to 66 s each on 16 vCPUs (AMD EPYC, Intel Xeon).", "RPBE single point on a slab in our DFT code, with a search for lower electronic states, 2 runs (84 to 94 atoms): 23 to 37 s each on 16 vCPUs (AMD EPYC, Intel Xeon).", "rev-vdW-DF2 force constants of an adsorbate by finite differences in our DFT code, 2 runs (94 atoms): 445 to 567 s each on 16 vCPUs (Intel Xeon)."]}